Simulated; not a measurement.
{"material": "rock-salt MgO with 4 Ba for Mg in 16 formula units, with its cations in a quasi-random order, stress-free", "wanted": "its energy against competing phases", "series": ["rock-salt MgO with 4 M for Mg in 16 formula units, with its cations in a quasi-random order, stress-free: M changes", "rock-salt MgO with n times 1 Ba for Mg, with its cations in a quasi-random order, stress-free: the share changes", "rock-salt MO with 4 Ba for M in 16 formula units, with its cations in a quasi-random order, stress-free: M changes"], "method": "Plane-wave PAW DFT in VASP 6.6.1 (a patched build, r10 and r13), at 0 K and without spin, in a neutral periodic cell, Mg₁₂Ba₄O₁₆. It has a cutoff of 600 eV, mostly the GW potentials, a correction for Pulay stress, and 16 k-points, moved a quarter of a step off Γ. Its cations' order is the one in that cell whose pair correlations are nearest to a random alloy's. The learned potential PET-MAD searched for distortions from 34 shaken starts, and PBEsol relaxed its lowest minimum. As the cell repeats, its added Ba atoms form endless rows of sites under 4 Å apart. Each functional relaxed the atoms and the lattice itself, and went on downhill wherever a vibration at Γ was unstable, alone or with a strain, whose stiffness was taken from the learned potential. So only distortions with this cell's period were tried. PBEsol then relaxed the cell again from the lowest minimum of at least eight more searches, each four times as long as the first and from another seed. The other functionals relaxed PBEsol's lowest too, and each kept its own lowest. PBEsol had put 2 other forms of the rock-salt cell, with up to 5.8% less volume, within 25 meV per formula unit of its own, so r²SCAN+rVV10 and the LDA then relaxed them too. Since the functionals then had different forms of the rock-salt cell, r²SCAN+rVV10, PBEsol and the LDA each relaxed another functional's form too. That gave no minimum of this phase over 0.5 meV per formula unit below the one that each functional already had, which may be such a form itself. Each functional's values are for the lowest minimum of this phase that it reached, to within 0.5 meV per formula unit, and any force constants that it takes from PBEsol are for PBEsol's own relaxation of that form or of its start. Lower forms may remain. Each other phase has its own search and relaxations, in a cell and on a k-mesh of its own. HSE06's energies are for the r²SCAN+rVV10 structures, as PBEsol's on a fine k-mesh plus the hybrid's change from it on a coarse one.", "definitions": "A formula unit is that of the undoped host, MgO, with its share of any added or missing atoms. Energies have no zero-point or thermal part, and no surfaces. A cell's framework is the bonds of the cations on Mg's sites, up to 1.3 times each one's mean length. The cell counts as its phase while it keeps most of the ideal framework's bonds, gains few others, and keeps roughly its shape, so it may be tilted, distorted, or rebuilt around a dopant. Coordinations are Hoppe's effective ones. Other compounds of these elements, which weren't tried, may lie lower.", "known_errors": ["Against measurements, where the first method is judged by marks that were set beforehand.", "Whether (Be,Mg)O films grow as rock salt or as wurtzite, in r²SCAN+rVV10, PBEsol, the LDA and HSE06: it's right in 2, 2, 2 and 2 of 2 (mark 100%). That passes.", "No energy of splitting has a check against measurements.", "In four cases, finer k-meshes moved these energies by up to 1.5 meV per formula unit (6% of that difference), and HSE06's by up to 4 meV (1% of that one).", "A doped cell is one arrangement, and not an average over them. So the arrangement, and the cell's shape, can decide the sign of a change, and of a trend with the share.", "The learned potential slightly favours polar forms. Of the first 135 cells that were searched again from another seed, two ended lower, by 1 and 4 meV per formula unit. "], "doubts": ["Some of these results are doubtful; see the notes after them."], "a_formula_unit_could_split_into": {"rock-salt MgO": 0.75, "rock-salt BaO": 0.25}, "its energy over the compounds into which it could split, in meV per formula unit": {"r²SCAN+rVV10": 515.1, "PBEsol": 456.3, "LDA": 484.4, "HSE06": 476.2, "methods_agree_on_the_sign": "yes"}, "each_phase_in_r²SCAN+rVV10": {"rock-salt": {"space_group": "P1", "a_b_c_A": [4.676, 4.687, 4.911], "volume_per_formula_unit_A3": 26.72, "mean_bond_A_and_coordination": {"Ba": [2.648, 5.4], "Mg": [2.038, 4.5]}, "framework's_bonds": {"ideal": 96, "lost": 17, "new": 6}, "largest_shift_from_an_ideal_site_A": 1.68, "HSE06_gap_eV": 4.4}, "rock-salt MgO": {"space_group": "Fm-3m", "a_b_c_A": [4.187, 4.187, 4.187], "volume_per_formula_unit_A3": 18.35, "mean_bond_A_and_coordination": {"Mg": [2.093, 6.0]}, "framework's_bonds": {"ideal": 48, "lost": 0, "new": 0}, "largest_shift_from_an_ideal_site_A": 0.0, "HSE06_gap_eV": 6.66}, "rock-salt BaO": {"space_group": "Fm-3m", "a_b_c_A": [5.521, 5.521, 5.521], "volume_per_formula_unit_A3": 42.08, "mean_bond_A_and_coordination": {"Ba": [2.761, 6.0]}, "framework's_bonds": {"ideal": 48, "lost": 0, "new": 0}, "largest_shift_from_an_ideal_site_A": 0.0, "HSE06_gap_eV": 3.31}}, "notes_on_the_results": {"doubts": ["The rock-salt cell ends in another form in the LDA than in r²SCAN+rVV10 and PBEsol, so their values are for different structures, in which some distances differ by about 0.5 Å or more, even at one volume.", "From some starts the learned potential relaxed the rock-salt cell into another structure, which it put about 122 meV per formula unit lower, so that cell is probably only metastable.", "The rock-salt cell is partly rebuilt, since in r²SCAN+rVV10 its framework has 6 bonds that the ideal phase lacks.", "The rock-salt cell is partly rebuilt, since in PBEsol its framework has 5 bonds that the ideal phase lacks.", "The rock-salt cell is partly rebuilt, since in the LDA its framework has 10 bonds that the ideal phase lacks.", "The rock-salt cell is at the edge of what counts as that phase, since in the LDA its bonds or its shape have changed by more than the search itself allowed."]}, "run_times": ["a search with the learned potential PET-MAD, 3 runs (16 to 32 atoms): 26 to 117 s each on 16 vCPUs (AMD EPYC, Intel Xeon).", "PBEsol relaxation in VASP, 16 runs (32 atoms): 144 to 527 s each on 32 vCPUs (AMD EPYC, Intel Xeon).", "PBEsol forces on displaced atoms in VASP, 42 runs (32 atoms): 537 to 1,498 s each on 32 vCPUs (AMD EPYC, Intel Xeon).", "r²SCAN+rVV10 relaxation in VASP, 8 runs (32 atoms): 689 to 1,278 s each on 32 vCPUs (AMD EPYC).", "PBEsol permittivity and Born charges by perturbation theory in VASP, 5 runs (32 atoms): 315 to 1,047 s each on 32 vCPUs (AMD EPYC).", "r²SCAN+rVV10 forces on displaced atoms in VASP, 18 runs (32 atoms): 562 to 1,355 s each on 32 vCPUs (AMD EPYC, Intel Xeon).", "LDA relaxation in VASP, 6 runs (32 atoms): 200 to 426 s each on 32 vCPUs (AMD EPYC, Intel Xeon).", "LDA forces on displaced atoms in VASP, 11 runs (32 atoms): 180 to 1,143 s each on 32 vCPUs (AMD EPYC, Intel Xeon).", "r²SCAN+rVV10 relaxation under constant forces in VASP, 6 runs (32 atoms): 685 to 1,639 s each on 32 vCPUs (AMD EPYC, Intel Xeon).", "PBEsol relaxation under constant forces in VASP, 4 runs (32 atoms): 170 to 319 s each on 32 vCPUs (AMD EPYC, Intel Xeon).", "LDA permittivity and Born charges by perturbation theory in VASP, 3 runs (32 atoms): 480 to 724 s each on 32 vCPUs (AMD EPYC, Intel Xeon).", "LDA relaxation under constant forces in VASP, 6 runs (32 atoms): 209 to 368 s each on 32 vCPUs (AMD EPYC, Intel Xeon).", "a search with the learned potential PET-MAD, 16 runs (32 atoms): 152 to 373 s each on 32 vCPUs (AMD EPYC, Intel Xeon).", "r²SCAN+rVV10 levels on a fine mesh in VASP (32 atoms): 468 s on 32 vCPUs (Intel Xeon).", "PBEsol levels on a fine mesh in VASP, 2 runs (32 atoms): 177 to 287 s each on 32 vCPUs (AMD EPYC, Intel Xeon).", "LDA levels on a fine mesh in VASP (32 atoms): 241 s on 32 vCPUs (AMD EPYC).", "HSE06 single point in VASP, 3 runs (16 to 32 atoms): 140 to 895 s each on 32 vCPUs (AMD EPYC, Intel Xeon).", "dielectric-dependent hybrid single point in VASP (32 atoms): 1,443 s on 32 vCPUs (AMD EPYC).", "a relaxation with the learned potential PET-MAD (32 atoms): 67 s on 8 vCPUs (AMD EPYC).", "PBEsol relaxation in VASP, 4 runs (16 atoms): 27 to 214 s each on 16 vCPUs (AMD EPYC, Intel Xeon).", "PBEsol forces on displaced atoms in VASP, 2 runs (16 atoms): 86 to 486 s each on 16 vCPUs (AMD EPYC).", "r²SCAN+rVV10 relaxation in VASP, 2 runs (16 atoms): 439 to 1,218 s each on 16 vCPUs (AMD EPYC).", "PBEsol permittivity and Born charges by perturbation theory in VASP, 2 runs (16 atoms): 111 to 1,070 s each on 16 vCPUs (AMD EPYC, Intel Xeon).", "r²SCAN+rVV10 forces on displaced atoms in VASP, 3 runs (16 atoms): 383 to 1,448 s each on 16 vCPUs (AMD EPYC).", "LDA relaxation in VASP, 2 runs (16 atoms): 36 to 287 s each on 16 vCPUs (AMD EPYC, Intel Xeon).", "LDA forces on displaced atoms in VASP, 2 runs (16 atoms): 42 to 439 s each on 16 vCPUs (AMD EPYC).", "PBEsol levels on a fine mesh in VASP, 2 runs (16 atoms): 38 to 188 s each on 16 vCPUs (AMD EPYC, Intel Xeon)."]}